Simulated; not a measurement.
{"fragment": "Al(N(CH3)2)3Cl", "formula": "AlC6H18N3Cl", "face": "RhAl(110)", "about": "Part of a network of reactions for the thermal atomic layer deposition of RhAl on itself. The slab was cut from the crystal at rev-vdW-DF2's lattice (a = 2.990 Å), and is 6.4 Å thick, with its lowest 50% of atoms held and Al and Rh outermost. In rev-vdW-DF2 it had the lowest surface energy of 8 endings of 5 low-index faces that aren't polar, each in its smallest cell, at chemical potentials midway between those of the film's equilibria with its two neighbouring solids. In rev-vdW-DF2's tests of this slab with Cl, CO and an adatom, a finer k-mesh than the energies' moved an energy of adsorption by up to 0.04 eV (2.3%), a wider cell (where the site was the same) by 0.009 eV (0.5%), and more held layers by 0.06 eV (3.7%), where the percentages are of those energies' mean size.", "method": "Plane-wave PAW DFT. rev-vdW-DF2 made the structures and vibrations, from starts that learned potentials proposed, and r²SCAN+rVV10, optB88-vdW and RPBE are single points on those structures. optB88-vdW is close kin to rev-vdW-DF2, so their agreement shows little, and RPBE has no dispersion, so it binds large fragments too weakly. A star marks what is adsorbed. Each fragment is alone in its cell on a clean face, where a film that grows is crowded and rough. Energies are electronic, with no zero-point energy unless they say so. The slab is Al56Rh56, with its lowest 56 atoms held, in a cell of 1.77 nm² by 25 Å, with a dipole correction. Its k-mesh is 2×2 shifted for structures and 2×2 shifted for energies, which are extrapolated from a Gaussian smearing of 0.2 eV. Each energy had a search for lower electronic states. rev-vdW-DF2's also tested for a magnet, and the other methods have spin only where it found one. Free molecules and solids were relaxed in rev-vdW-DF2 too, in cells and meshes of their own, and each method has one cutoff for them and the slab. Atoms count as bonded within 1.22 times the sum of their covalent radii plus 0.1 Å, and hollows of different stacking aren't told apart. Wavenumbers are with the slab held still, so by the reduced mass the stretch of a bond to one of its atoms is too low, by up to about half where that atom is much the lighter.", "search": "The learned potential PET-MAD relaxed 112 starts, which were made by docking it at random sites. It then tried 96 changes to the lowest. Another learned potential relaxed 144 more starts. DFT relaxed 4 of the proposed structures.", "known_errors": ["Against 9 binding energies of H, O and small molecules on Ru, Rh and Ir, derived from measurements, the mean absolute error was 0.33 eV (29% of the mean size) in rev-vdW-DF2, 0.49 (43%) in r²SCAN+rVV10, 0.33 (29%) in optB88-vdW and 0.29 (25%) in RPBE. In rev-vdW-DF2, all of them were too strong. RPBE's error is mostly that of NH₃ and two alkanes, which it binds too weakly or not at all. In rev-vdW-DF2, 7 differences between them of over 0.2 eV (0.61 on average) were 25% off, and 100% had the right sign. So rev-vdW-DF2 missed our pass mark (0.2 eV and 25%, with differences under 50% off and 85% right in sign). Trends between faces are barely tested. No measured case had a halogen, a precursor or a large ligand, or was on Mo or a compound.", "In all 26 whole reactions that were checked against tabulated enthalpies (of metal halides, carbonyls and RuO₄), all four methods put the way from the gaseous precursor to the film too far uphill, by a mean 1.6 to 1.9 eV a molecule (47% to 57% of the mean size). Their spread doesn't show this error, and how it's shared among the steps is unknown.", "A random 75 early fragments were searched again, about three times as hard and from another seed. In rev-vdW-DF2 that found a state over 0.1 eV lower (3% of a mean formation energy) in 6 of them, by at most 0.8 eV. The larger ones among them had had about 50 to 65 starts on PET-MAD, where later ones have 112."], "first_starts_that_became_something_else_on_PET-MAD": {"Al(N(CH3)2)3* + Cl*": 37, "Al(N(CH3)2)2Cl* + N(CH3)2*": 4, "Al(N(CH3)2)2* + N(CH3)2* + Cl*": 1}, "formation_energy_eV": {"reaction": "Al(solid) + 6 CH4(g) + 3 NH3(g) + HCl(g) → Al(N(CH3)2)3Cl* + 8 H2(g)", "rev-vdW-DF2": 1.22, "r²SCAN+rVV10": 1.52, "optB88-vdW": 0.68, "RPBE": 5.45, "range": "4.77 eV, 215% of their mean size (0.84 eV without RPBE)", "signs": "agree"}, "in_rev-vdW-DF2": {"bonded": "Al to 2 Al and 1 Rh; N to 1 Al (×2); N to 1 Rh", "bonds_to_the_slab_Å": {"Al1–Al(s)": [3.12, 3.12], "Al1–Rh(s)": [3.12], "N6–Al(s)": [2.07], "N15–Al(s)": [2.07], "N24–Rh(s)": [2.35]}, "own_bonds_Å": {"Al1–N6": 1.94, "C2–N6": 1.49, "N6–C7": 1.49, "Al1–N15": 1.94, "C11–N15": 1.49, "N15–C16": 1.49, "Al1–N24": 1.9, "C20–N24": 1.48, "N24–C25": 1.48, "Al1–Cl29": 2.17}, "bader_charge_e": -0.82, "bader_charges_e": {"Al1": 2.41, "C2": 0.27, "N6": -1.48, "C7": 0.28, "C11": 0.27, "N15": -1.48, "C16": 0.27, "C20": 0.27, "N24": -1.26, "C25": 0.27, "Cl29": -0.81}, "work_function_eV": {"clean": 5.02, "with_it": 4.58}, "d_band_centre_of_the_bonded_atoms_when_clean_eV": -1.62, "largest_move_of_a_slab_atom_Å": 0.3, "poses_and_their_eV_above_it_on_the_structures_mesh": [["Al to 2 Al and 1 Rh; N to 1 Al (×2); N to 1 Rh", 0.0], ["N to 1 Al (×2); Cl to 1 Rh", 0.17], ["Al to 1 Al; N to 1 Rh (×2); N to 1 Al", 0.2], ["N to 1 Al; N to 1 Rh; Cl to 1 Rh", 0.37]], "structure_Å": "Al1 0.00 0.00 2.86; C2 2.30 1.63 2.78; H3 2.90 0.98 2.11; H4 2.41 1.30 3.82; H5 2.73 2.65 2.69; N6 0.88 1.65 2.35; C7 0.29 2.87 2.98; H8 0.88 3.75 2.66; H9 0.32 2.79 4.08; H10 -0.74 3.04 2.65; C11 -2.61 -1.19 3.01; H12 -3.69 -1.06 2.84; H13 -2.43 -1.21 4.10; H14 -2.34 -2.16 2.58; N15 -1.87 -0.07 2.37; C16 -2.58 1.17 2.79; H17 -2.23 2.03 2.20; H18 -3.66 1.06 2.59; H19 -2.43 1.37 3.87; C20 2.32 -1.66 2.87; H21 2.29 -1.73 3.97; H22 2.80 -2.59 2.50; H23 2.96 -0.82 2.58; N24 0.95 -1.55 2.31; C25 0.29 -2.80 2.76; H26 0.90 -3.68 2.46; H27 -0.70 -2.92 2.31; H28 0.21 -2.82 3.87; Cl29 0.03 0.01 5.04; Al(s) 0.73 1.59 0.28; Al(s) -1.77 -0.19 0.30; Rh(s) 0.73 -1.08 0.03"}, "run_times": ["a search for a fragment's poses with the learned potential PET-MAD (141 atoms): 855 s on 16 vCPUs (AMD EPYC).", "relaxations with a learned potential, and not DFT (141 atoms): 24 s on one shared H100.", "rev-vdW-DF2 relaxation of a slab, 5 runs (112 to 141 atoms): 67 to 565 s each on 16 vCPUs (AMD EPYC, Intel Xeon).", "rev-vdW-DF2 single point on a slab, with a search for lower electronic states, 3 runs (112 to 141 atoms): 44 to 1,458 s each on 16 vCPUs (AMD EPYC, Intel Xeon).", "r²SCAN+rVV10 single point on a slab, with a search for lower electronic states, 2 runs (112 to 141 atoms): 167 to 207 s each on 16 vCPUs (AMD EPYC).", "optB88-vdW single point on a slab, with a search for lower electronic states, 2 runs (112 to 141 atoms): 58 to 74 s each on 16 vCPUs (AMD EPYC).", "RPBE single point on a slab, with a search for lower electronic states, 2 runs (112 to 141 atoms): 45 to 153 s each on 16 vCPUs (AMD EPYC, Intel Xeon).", "rev-vdW-DF2 force constants of an adsorbate by finite differences in the DFT code, 5 runs (141 atoms): 936 to 1,488 s each on 16 vCPUs (AMD EPYC, Intel Xeon)."]}